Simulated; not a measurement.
{"step": "MoCp(CO)2(NO)* → Mo(cyclo[CCHCHCHCH])(CO)2(NO)* + H*", "abbreviations": {"Cp": "cyclopentadienyl, C5H5"}, "face": "Mo(321)", "about": "Part of a network of reactions for the thermal atomic layer deposition of Mo on itself. The slab was cut from the crystal at rev-vdW-DF2's lattice (a = 3.149 Å), and is 8.2 Å thick, with its lowest 45% of atoms held. It has narrow (110) terraces, between close-packed steps. In rev-vdW-DF2's tests of this slab with Cl, CO and an adatom, a finer k-mesh than the energies' moved an energy of adsorption by up to 0.02 eV (0.9%), a wider cell (where the site was the same) by 0.010 eV (0.5%), and more held layers by 0.007 eV (0.4%), where the percentages are of those energies' mean size.", "method": "Plane-wave PAW DFT in our DFT code. rev-vdW-DF2 made the structures and vibrations, from starts that learned potentials proposed, and r²SCAN+rVV10, optB88-vdW and RPBE are single points on those structures. optB88-vdW is close kin to rev-vdW-DF2, so their agreement shows little, and RPBE has no dispersion, so it binds large fragments too weakly. A star marks what is adsorbed. Each fragment is alone in its cell on a clean face, where a film that grows is crowded and rough. Energies are electronic, with no zero-point energy unless they say so. The slab is Mo99, with its lowest 45 atoms held, in a cell of 1.67 nm² by 25 Å, with a dipole correction. Its k-mesh is 2×2 shifted for structures and 2×2 shifted for energies, which are extrapolated from a Gaussian smearing of 0.2 eV. Each energy had a search for lower electronic states. rev-vdW-DF2's also tested for a magnet, and the other methods have spin only where it found one. Wavenumbers are with the slab held still, so by the reduced mass the stretch of a bond to one of its atoms is too low, by up to about half where that atom is much the lighter. Reactants and products are each at their lowest found, and apart, from runs that aren't among those timed here. For a metal complex that any cycle doses, a whole silane, H2, O2, O3 and N2O, that is only among the forms in which it lands from the gas. Free molecules and solids were relaxed in rev-vdW-DF2 too, in cells and meshes of their own, and each method has one cutoff for them and the slab. Atoms count as bonded within 1.22 times the sum of their covalent radii plus 0.1 Å, and hollows of different stacking aren't told apart.", "search": "The learned potential PET-MAD began 18 scans and 40 guesses with the bonds half made, and refined the lowest, which it also tried at 24 other places. Another learned potential climbed from 32 copies of the lowest tops. DFT tried 2 of the lowest paths, and a lower one may exist. Moves between sites and conformers are taken to be faster than the step. One calculator jumped between all these structures, which is the likely cause of any warning on its trajectory's energy.", "known_errors": ["Against 15 barriers of small molecules on Ru, Rh, Ir and NiAl, derived from measurements (three are those of functionals that match molecular beams, one of them RPBE), the mean absolute error was 0.41 eV (46% of the mean size) in rev-vdW-DF2, 0.50 (55%) in r²SCAN+rVV10, 0.35 (39%) in optB88-vdW and 0.16 (18%) in RPBE. On average rev-vdW-DF2 put the 7 from the gas 0.56 eV (77%) too low, the 5 splittings on the surface 0.29 eV (31%) too low and the 3 recombinations 0.28 eV (22%) too high. In rev-vdW-DF2, 29 differences between them of over 0.2 eV (0.87 on average) were 58% off, and 86% had the right sign. So rev-vdW-DF2 missed our pass mark (0.2 eV and 25%, with differences under 50% off and 85% right in sign). RPBE met it. Trends between faces are barely tested. No measured case had a halogen, a precursor or a large ligand, or was on Mo or a silicide.", "In all 26 whole reactions that were checked against tabulated enthalpies (of metal halides, carbonyls and RuO₄), all four methods put the way from the gaseous precursor to the film too far uphill, by a mean 1.6 to 1.9 eV a molecule (47% to 57% of the mean size). Their spread doesn't show this error, and how it's shared among the steps is unknown.", "A random 162 steps were searched again on PET-MAD alone, about three times as hard and from another seed. In rev-vdW-DF2 its top was over 0.1 eV lower (about 14% of a typical barrier) in 24, and that much higher in 11. Only 10 of the lower ones were converged saddles that lead to the products, and those were at most 0.5 eV lower.", "As a test of the program alone, VASP made r²SCAN+rVV10 single points on the same structures for 1099 steps of smaller fragments without spin. Its barriers differed from our DFT code's by a mean 0.004 eV (0.6% of their mean size), and by at most 0.03."], "outcome": "The top is a saddle that was converged on DFT's forces, with a negative curvature along its mode. DFT relaxations from its two sides gave the structures before and after it. Those could stop at 0.05 eV/Å, so either may be a shelf and no true minimum.", "top_above_the_reactants_eV": {"rev-vdW-DF2": 1.18, "r²SCAN+rVV10": 1.33, "optB88-vdW": 1.32, "RPBE": 1.38, "range": "0.20 eV, 15% of their mean size (0.15 eV without RPBE)"}, "top_above_the_free_molecule_eV": {"rev-vdW-DF2": -5.13, "r²SCAN+rVV10": -5.75, "optB88-vdW": -4.75, "RPBE": -1.9, "range": "3.85 eV, 88% of their mean size (1.00 eV without RPBE)", "signs": "agree"}, "reaction_energy_eV": {"rev-vdW-DF2": -0.55, "r²SCAN+rVV10": -0.69, "optB88-vdW": -0.39, "RPBE": -0.39, "range": "0.30 eV, 59% of their mean size (0.30 eV without RPBE)", "signs": "agree"}, "rates": {"about": "By transition-state theory, at kT/h over the highest in free energy of the top and the two sides, with no tunnelling, diffusion or count of equivalent paths. Where two fragments meet, a constant is per site, and is to be multiplied by both coverages. The adsorbate's atoms vibrate harmonically on a rigid slab, with imaginary modes and those under 50 cm⁻¹ raised to that, which understates the entropy of what is loosely bound.", "°C": [200, 300, 400], "forward": {"rev-vdW-DF2_zero_point_change_to_the_top_eV": -0.21, "rev-vdW-DF2_prefactor_over_the_top_at_300_°C_per_s": "2.6e+12", "log10_rate_constant_per_s": {"rev-vdW-DF2": [2.0, 3.9, 5.2], "r²SCAN+rVV10": [0.4, 2.5, 4.1], "optB88-vdW": [0.5, 2.6, 4.2], "RPBE": [-0.1, 2.1, 3.7], "range": [2.1, 1.8, 1.5], "range_without_RPBE": [1.6, 1.4, 1.1]}}, "backward": {"rev-vdW-DF2_zero_point_change_to_the_top_eV": 0.0, "rev-vdW-DF2_prefactor_over_the_top_at_300_°C_per_s": "6.8e+12", "log10_rate_constant_per_s": {"rev-vdW-DF2": [-5.6, -2.4, -0.1], "r²SCAN+rVV10": [-8.7, -4.9, -2.3], "optB88-vdW": [-5.4, -2.2, 0.1], "RPBE": [-6.0, -2.7, -0.4], "range": [3.3, 2.7, 2.4], "range_without_RPBE": [3.3, 2.7, 2.4]}}, "from_the_gas": {"about": "Of an ideal gas that is trapped at every collision, and then either leaves or takes this step, on 15 sites a nm².", "collisions_per_site_and_s_at_10_Pa": [5100.0, 4700.0, 4300.0], "log10_chance_per_collision": {"rev-vdW-DF2": [0.0, 0.0, 0.0], "r²SCAN+rVV10": [0.0, 0.0, 0.0], "optB88-vdW": [0.0, 0.0, 0.0], "RPBE": [0.0, 0.0, 0.0], "range": [0.0, 0.0, 0.0], "range_without_RPBE": [0.0, 0.0, 0.0]}}}, "in_rev-vdW-DF2": {"apart": {"MoCp(CO)2(NO)*": "Mo to 5 Mo; C to 3 Mo; O to 2 Mo (×3); C to 4 Mo; N to 3 Mo", "Mo(cyclo[CCHCHCHCH])(CO)2(NO)*": "Mo to 6 Mo; C to 2 Mo (×3); C to 1 Mo (×2); C to 3 Mo; O to 1 Mo (×3); C to 4 Mo; N to 2 Mo", "H*": "H to 2 Mo"}, "along_the_path": {"before": {"eV_against_the_top_on_the_structures_mesh": -1.17, "parting_C2–H3_Å": 1.09, "bonded": "Mo to 5 Mo; C to 3 Mo; O to 2 Mo (×3); C to 4 Mo; N to 3 Mo"}, "top": {"eV_against_the_top_on_the_structures_mesh": 0.0, "parting_C2–H3_Å": 1.51, "bonded": "Mo to 5 Mo; C to 1 Mo; H to 1 Mo; C to 3 Mo; O to 2 Mo (×3); C to 4 Mo; N to 3 Mo"}, "after": {"eV_against_the_top_on_the_structures_mesh": -0.8, "parting_C2–H3_Å": 2.94, "bonded": "Mo to 5 Mo; C to 1 Mo; H to 3 Mo; C to 3 Mo; O to 2 Mo (×3); C to 4 Mo; N to 3 Mo"}}, "at_the_top": {"bonds_to_the_slab_Å": {"Mo1–Mo(s)": [2.89, 2.95, 2.95, 2.95, 3.0], "C2–Mo(s)": [2.23], "H3–Mo(s)": [1.85], "C12–Mo(s)": [2.17, 2.17, 2.32], "O13–Mo(s)": [2.18, 2.22], "C14–Mo(s)": [2.15, 2.21, 2.23, 2.45], "O15–Mo(s)": [2.18, 2.25], "N16–Mo(s)": [2.07, 2.1, 2.54], "O17–Mo(s)": [2.12, 2.25]}, "own_bonds_Å": {"Mo1–C2": 2.23, "Mo1–C4": 2.3, "C2–C4": 1.45, "Mo1–C6": 2.36, "C4–C6": 1.42, "Mo1–C8": 2.36, "C6–C8": 1.42, "Mo1–C10": 2.29, "C2–C10": 1.46, "C8–C10": 1.44, "Mo1–C12": 2.24, "C12–O13": 1.38, "Mo1–C14": 2.12, "C14–O15": 1.42, "Mo1–N16": 2.12, "N16–O17": 1.49}, "bader_charge_e": -3.8, "bader_charges_e": {"Mo1": 1.23, "C2": -0.32, "C4": -0.12, "C6": -0.11, "C8": -0.12, "C10": -0.18, "C12": -0.29, "O13": -1.06, "C14": -0.44, "O15": -1.03, "N16": -0.79, "O17": -0.74}, "work_function_eV": {"clean": 4.46, "with_it": 4.11}, "d_band_centre_of_the_bonded_atoms_when_clean_eV": -0.19, "largest_move_of_a_slab_atom_Å": 0.29, "wavenumbers_cm-1": "1156i 77 113 145 149 163 210 222 251 260 287 292 311 328 341 354 359 370 405 420 448 464 523 526 570 588 606 630 672 785 797 814 827 849 862 888 902 968 1006 1044 1082 1145 1246 1301 1369 1384 1549 2904 3130 3140 3148", "structure_Å": "Mo1 0.00 0.00 1.30; C2 0.02 -2.01 2.28; H3 -0.64 -3.26 1.74; C4 -0.99 -1.23 2.98; H5 -2.06 -1.41 2.93; C6 -0.36 -0.13 3.63; H7 -0.87 0.65 4.18; C8 1.04 -0.21 3.40; H9 1.79 0.50 3.75; C10 1.29 -1.38 2.60; H11 2.29 -1.82 2.42; C12 1.94 0.81 0.51; O13 3.09 0.55 1.23; C14 -1.49 -1.04 0.21; O15 -2.80 -1.48 0.52; N16 -1.04 1.80 0.90; O17 -2.07 2.70 1.47; Mo(s) 0.11 -0.59 -1.59; Mo(s) -1.93 0.91 -0.74; Mo(s) 0.47 2.30 -0.48; Mo(s) 2.45 -1.27 0.14; Mo(s) 0.06 -2.65 0.14; Mo(s) 2.46 0.80 -1.59; Mo(s) 4.86 0.12 0.03; Mo(s) -2.31 -1.98 -1.54; Mo(s) -4.37 -0.36 -0.65; Mo(s) -1.47 4.16 0.05; Mo(s) -3.84 2.64 0.08"}}, "notes": ["Whatever has over nine atoms other than H is in a wider cell than the rest. Each energy is taken against its own cell's clean slab."], "doubts": ["Some of these results are doubtful; see the notes after them."], "notes_on_the_results": {"doubts": ["Mo(cyclo[CCHCHCHCH])(CO)2(NO)* has a ring that lies on the slab, and holds its Mo by only one carbon, so it's well on the way to splitting.", "On PET-MAD the molecule broke as it landed in 11 of 64 tries, so it probably also has a faster way to split than this one."]}, "run_times": ["a search for a fragment's poses with the learned potential PET-MAD (116 atoms): 891 s on 16 vCPUs (AMD EPYC).", "a search for a step's saddles with the learned potential PET-MAD (116 atoms): 1,132 s on 16 vCPUs (AMD EPYC).", "rev-vdW-DF2 search for a saddle and its ends in our DFT code, with the learned potential PET-MAD choosing the steps (116 atoms): 6,471 s on 16 vCPUs (Intel Xeon).", "rev-vdW-DF2 relaxation of a slab in our DFT code (99 atoms): 82 s on 16 vCPUs (AMD EPYC).", "rev-vdW-DF2 single point on a slab in our DFT code, with a search for lower electronic states, 3 runs (99 to 116 atoms): 57 to 1,857 s each on 16 vCPUs (AMD EPYC, Intel Xeon).", "r²SCAN+rVV10 single point on a slab in our DFT code, with a search for lower electronic states, 2 runs (99 to 116 atoms): 197 to 341 s each on 16 vCPUs (AMD EPYC).", "optB88-vdW single point on a slab in our DFT code, with a search for lower electronic states, 2 runs (99 to 116 atoms): 76 to 90 s each on 16 vCPUs (AMD EPYC).", "RPBE single point on a slab in our DFT code, with a search for lower electronic states, 2 runs (99 to 116 atoms): 51 to 75 s each on 16 vCPUs (AMD EPYC).", "searches for saddles and their ends with a learned potential, and not DFT (116 atoms): 26 s on one shared H100.", "rev-vdW-DF2 force constants of an adsorbate by finite differences in our DFT code, 3 runs (116 atoms): 973 to 2,591 s each on 16 vCPUs (AMD EPYC, Intel Xeon)."]}